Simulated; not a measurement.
{"series": "Core levels after adsorption of the compounds MF4 on amorphous Al₂O₃ with 7.2 OH per nm²", "what_changes": "the central atom M", "about": "These values are gathered from the members' own records, and the series may have further members that aren't given here. A pair of members is compared in the methods that have both. The methods disagree on it if two put it in opposite orders, each by more than any stated margin, and it's otherwise too close to tell if one is within that margin. Signs are counted likewise. A percentage is null where the mean size is within the margin. Agreement between methods doesn't show that they're right.", "quantities": [{"quantity": "shift of the named atom's line from the free molecule's, in eV", "methods_and_checks": ["Plane-wave PAW DFT in VASP 6.6.1, as the difference of total energies with and without a core hole, corrected on a surface for the hole's periodic images. Each functional takes the same structure, which r²SCAN+rVV10 in our DFT code relaxed, mostly from a learned potential's proposal. Each element's binding energies are tied to one measured line, so the functionals' agreement on their size shows little, and it's their changes between members that test them. The runs have a frozen core, and on our test molecules r²SCAN's 2p shifts of Al, Si, P and S were on average 6 to 7% larger than all-electron PySCF's, by up to 0.6 eV, and some metals' were off by as large a share or more. A small shift whose initial- and final-state parts nearly cancel can be off by a larger one. A member with unlike atoms of an element gives the sort that its note names. Unless the quantity names an element, that atom can be of another element from one member to the next, as the one that binds comes first. Outside metals each face has its own zero, its vacuum level, so a change of binding energy between faces includes that of their potentials, and spectra wouldn't show it as it stands. Members can differ in their site and coverage, and their own records have the known errors."], "members": [{"member": "SiF4", "note": "2p3/2 of Si in SiF4, bonded to 4 F, and to O of the surface; counted from free SiF4's Si bonded to 4 F; its sort is unchecked against measurements", "r²SCAN": -2.31, "HSE06": -2.35, "PBEsol": -2.41}, {"member": "SF4", "note": "1s of F in SF4, bonded to Al of the surface; counted from free SF4's F bonded to S (the one at 692.80 eV in r²SCAN, 1.66 Å from its heavy neighbour); its own record has a doubt; its sort is unchecked against measurements", "r²SCAN": -2.16, "HSE06": -2.15, "PBEsol": -2.22}, {"member": "TiF4", "note": "2p3/2 of Ti in TiF4, bonded to 4 F, and to 3 O of the surface; counted from free TiF4's Ti bonded to 4 F; its own record has a doubt; its sort is unchecked against measurements. Its energy was slow to settle, probably as electrons drifted into a level that the hole pulls down, so every functional's value may include some or all of that transfer. Its values, but for PBEsol's, are from a second start, which stops sooner, with less transfer of electrons, and where a transfer is real the first may be the better.", "r²SCAN": -3.27, "HSE06": -3.2, "PBEsol": -3.34}, {"member": "HfF4", "note": "4f7/2 of Hf in HfF4, bonded to 4 F, and to 3 O of the surface; counted from free HfF4's Hf bonded to 4 F; its sort is unchecked against measurements", "r²SCAN": -3.12, "HSE06": -3.15, "PBEsol": -3.21}], "agreement": {"margin": 0.1, "all methods": {"on_each_member's_sign": {"agree": 4, "disagree": 0}, "on_each_pair's_order": {"agree": 5, "disagree": 0, "too_close_to_tell": 1}}, "HSE06 against r²SCAN": {"on_each_member's_sign": {"agree": 4, "disagree": 0}, "on_each_pair's_order": {"agree": 5, "disagree": 0, "too_close_to_tell": 1}, "mean_difference": 0.0025, "mean_absolute_difference_as_percent_of_the_mean_size": 1.4, "mean_absolute_difference_in_changes_between_members_as_percent_of_their_mean_size": 8.9}, "PBEsol against r²SCAN": {"on_each_member's_sign": {"agree": 4, "disagree": 0}, "on_each_pair's_order": {"agree": 6, "disagree": 0}, "mean_difference": -0.08, "mean_absolute_difference_as_percent_of_the_mean_size": 2.9, "mean_absolute_difference_in_changes_between_members_as_percent_of_their_mean_size": 3.4}}}, {"quantity": "F 1s binding energy from the clean face's vacuum level, in eV", "methods_and_checks": ["Plane-wave PAW DFT in VASP 6.6.1, as the difference of total energies with and without a core hole, corrected on a surface for the hole's periodic images. Each functional takes the same structure, which r²SCAN+rVV10 in our DFT code relaxed, mostly from a learned potential's proposal. Each element's binding energies are tied to one measured line, so the functionals' agreement on their size shows little, and it's their changes between members that test them. The runs have a frozen core, and on our test molecules r²SCAN's 2p shifts of Al, Si, P and S were on average 6 to 7% larger than all-electron PySCF's, by up to 0.6 eV, and some metals' were off by as large a share or more. A small shift whose initial- and final-state parts nearly cancel can be off by a larger one. A member with unlike atoms of an element gives the sort that its note names. Unless the quantity names an element, that atom can be of another element from one member to the next, as the one that binds comes first. Outside metals each face has its own zero, its vacuum level, so a change of binding energy between faces includes that of their potentials, and spectra wouldn't show it as it stands. Members can differ in their site and coverage, and their own records have the known errors."], "members": [{"member": "SiF4", "note": "1s of F in SiF4, bonded to Si; the mean of 1 at 691.25 and 3 at 691.16 in r²SCAN; its sort is unchecked against measurements", "r²SCAN": 691.18, "HSE06": 691.1, "PBEsol": 691.09}, {"member": "SF4", "note": "1s of F in SF4, bonded to Al of the surface; its own record has a doubt; its sort is unchecked against measurements", "r²SCAN": 690.64, "HSE06": 690.6, "PBEsol": 690.6}, {"member": "TiF4", "note": "1s of F in TiF4, bonded to Ti, and to Al of the surface; its own record has a doubt; its sort is unchecked against measurements", "r²SCAN": 690.04, "HSE06": 690.02, "PBEsol": 689.98}, {"member": "HfF4", "note": "1s of F in HfF4, bonded to Hf, and to Al of the surface; its sort is unchecked against measurements", "r²SCAN": 690.26, "HSE06": 690.19, "PBEsol": 690.19}], "agreement": {"margin": 0.1, "all methods": {"on_each_member's_sign": {"agree": 4, "disagree": 0}, "on_each_pair's_order": {"agree": 6, "disagree": 0}}, "HSE06 against r²SCAN": {"on_each_member's_sign": {"agree": 4, "disagree": 0}, "on_each_pair's_order": {"agree": 6, "disagree": 0}, "mean_difference": -0.0525, "mean_absolute_difference_as_percent_of_the_mean_size": 0.0, "mean_absolute_difference_in_changes_between_members_as_percent_of_their_mean_size": 5.5}, "PBEsol against r²SCAN": {"on_each_member's_sign": {"agree": 4, "disagree": 0}, "on_each_pair's_order": {"agree": 6, "disagree": 0}, "mean_difference": -0.065, "mean_absolute_difference_as_percent_of_the_mean_size": 0.0, "mean_absolute_difference_in_changes_between_members_as_percent_of_their_mean_size": 4.2}}}, {"quantity": "shift from the substrate's own line, of a surface atom that the species has changed, in eV", "methods_and_checks": ["Plane-wave PAW DFT in VASP 6.6.1, as the difference of total energies with and without a core hole, corrected on a surface for the hole's periodic images. Each functional takes the same structure, which r²SCAN+rVV10 in our DFT code relaxed, mostly from a learned potential's proposal. Each element's binding energies are tied to one measured line, so the functionals' agreement on their size shows little, and it's their changes between members that test them. The runs have a frozen core, and on our test molecules r²SCAN's 2p shifts of Al, Si, P and S were on average 6 to 7% larger than all-electron PySCF's, by up to 0.6 eV, and some metals' were off by as large a share or more. A small shift whose initial- and final-state parts nearly cancel can be off by a larger one. A member with unlike atoms of an element gives the sort that its note names. Unless the quantity names an element, that atom can be of another element from one member to the next, as the one that binds comes first. Outside metals each face has its own zero, its vacuum level, so a change of binding energy between faces includes that of their potentials, and spectra wouldn't show it as it stands. Members can differ in their site and coverage, and their own records have the known errors."], "members": [{"member": "SiF4", "note": "1s of surface O bonded to H and Al, and to Si of the species; its sort is unchecked against measurements", "r²SCAN": 3.42, "HSE06": 3.44, "PBEsol": 3.27}, {"member": "SF4", "note": "2p3/2 of surface Al bonded to 5 O, and to F of the species; its own record has a doubt; its sort is unchecked against measurements", "r²SCAN": 0.84, "HSE06": 0.87, "PBEsol": 0.8}, {"member": "TiF4", "note": "1s of surface O bonded to 3 Al, and to Ti of the species; its own record has a doubt; its sort is unchecked against measurements", "r²SCAN": -0.09, "HSE06": -0.03, "PBEsol": -0.05}, {"member": "HfF4", "note": "1s of surface O bonded to 3 Al, and to Hf of the species; its sort is unchecked against measurements", "r²SCAN": -0.01, "HSE06": 0.03, "PBEsol": 0.03}], "agreement": {"margin": 0.1, "all methods": {"on_each_member's_sign": {"agree": 2, "disagree": 0, "too_close_to_tell": 2}, "on_each_pair's_order": {"agree": 5, "disagree": 0, "too_close_to_tell": 1}}, "HSE06 against r²SCAN": {"on_each_member's_sign": {"agree": 2, "disagree": 0, "too_close_to_tell": 2}, "on_each_pair's_order": {"agree": 5, "disagree": 0, "too_close_to_tell": 1}, "mean_difference": 0.0375, "mean_absolute_difference_as_percent_of_the_mean_size": 3.4, "mean_absolute_difference_in_changes_between_members_as_percent_of_their_mean_size": 1.1}, "PBEsol against r²SCAN": {"on_each_member's_sign": {"agree": 2, "disagree": 0, "too_close_to_tell": 2}, "on_each_pair's_order": {"agree": 5, "disagree": 0, "too_close_to_tell": 1}, "mean_difference": -0.0275, "mean_absolute_difference_as_percent_of_the_mean_size": 6.2, "mean_absolute_difference_in_changes_between_members_as_percent_of_their_mean_size": 5.7}}}]}